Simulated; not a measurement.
{"compound": "Sn(C7H5O2)2(Me)2", "formula": "C16H16O4Sn", "g_per_mol": 391.0, "ligands_with_charges_guessed_from_their_bond_lengths": {"C7H5O2": "O=c1cccccc1[O-], bound by 2 O", "Me": "[CH3-], bound by 1 C"}, "crystal": "The start is a measured structure (at 295 K, Deák et al., 2007, doi:10.1039/b613692c; COD 7004927). As it's used here, it's in P2_1/c and is made of molecules, with 4 C16H16O4Sn in a primitive cell.", "method": "Plane-wave PAW DFT in VASP 6.6.1, at 520 eV, without spin–orbit coupling. rev-vdW-DF2 relaxed the crystal, with its cell and in its starting symmetry unless a mode at Γ proved clearly unstable, and the free molecule. r²SCAN-D4, r²SCAN+rVV10 and, in all but the dearest crystals, PBE0-D4 are single points on those structures. The compound is taken to stay this crystal and to evaporate whole: melting, other crystal forms, the loss of a ligand and decomposition weren't calculated, so a value doesn't show that it can be sublimed. Each molecule is in a cube that keeps it over 9 Å from its images, with a dipole correction. The crystal's k-mesh is 2×2×2 for its energies, in a primitive cell of 10.4×10.5×14.1 Å, and repeats over at least 10.5 Å for its relaxation. PBE0's exact exchange is cut off at 7 Å in both phases. No larger or smaller molecule was tried in the vapour. Every method shares rev-vdW-DF2's harmonic vibrations. The crystal has no thermal expansion or disorder, which overstates the entropy of sublimation and the pressure. The gas is ideal, with one conformer and any mirror image. Above its melting point the real pressure is the liquid's, which is lower. The vibrations come from finite differences, of 0.007 Å in the gas and 0.007 Å in the crystal, in a cell of 148 atoms at one k-point, with Phonopy and no dipole–dipole correction. Imaginary modes count as real, and none as under 8 cm⁻¹. By our own approximation, each group that can turn has a weak further spring, so that its entropy tends to a free rotor's and doesn't grow without limit.", "known_errors": ["In a check against measurements, rev-vdW-DF2 met our marks for enthalpies and temperatures, but missed our mark for changes between like compounds. They're mostly halides, carbonyls, cyclopentadienyls and β-diketonates, with no amide or alkoxide. Some vibrations, single points and gases' shapes were redone after its first scores.", "On 69 measured crystals the enthalpy's mean error was 13% in rev-vdW-DF2, 13% in r²SCAN-D4, 19% in r²SCAN+rVV10 and 11% in PBE0-D4, with biases of +8%, +3%, +17% and +3%. Part of that is the measurements', as two of one compound differ by 13% on average, in the 39 that have several. In rev-vdW-DF2 the change between 92 like pairs was off by 14 kJ/mol (81% of its mean size), with the right sign in 40 of the 53 changes of 10 kJ/mol or more.", "On 29, the kelvins at which a measured pressure is reached were off by 8%, 12%, 8% and 12%, in that order of methods, and the pressures by a mean 1.0, 1.6, 1.0 and 1.7 powers of ten. For the 16 metal-organics, hypothetical packings included, log10 of the calculated pressure over the measured one averaged +1.2, +1.9, +0.1 and +2.4, and 9 M(acac)3's entropies of sublimation were 12 to 20% too high, which r²SCAN+rVV10's high enthalpies offset.", "Hypothetical packings were off by 24% in 25 enthalpies and 15% in 6 temperatures, in rev-vdW-DF2. The worst temperature, ZrBr4's, was off by -44%.", "A second DFT program, our DFT code, repeated 44 early crystals' static energies on the same structures. It differed by a mean 1.5% in r²SCAN+rVV10, but was always lower in rev-vdW-DF2: by 4 to 7% for compounds with carbon, and by up to 18% for halides.", "In small crystals, 680 eV (six tested) or finer grids (five) moved the static energies by 0.6% at most. Another 3 Å on the least vacuum and the mesh's least repeat (eleven) moved them by up to 0.3%, or 2% in SbI3. A larger cell for the vibrations moved six crystals' entropies by up to 1.6%, and their lowest optical modes by up to 7%, but in 39 whose first cell had forces of over 0.04 eV/Å it moved the entropy by up to 6%, and in 17 of those a low mode by 10 to 58%. ", "For a random 30 early molecules of over 35 atoms, a longer search of the gas's shapes, from another seed, gained at most 0.6 kJ/mol (0.3% of the static energy). "], "spin": {"net_unpaired_electrons": "0", "about": "No other spin of the crystal's own molecule was calculated."}, "sublimation": [{"change": "Sn(C7H5O2)2(Me)2, crystal → Sn(C7H5O2)2(Me)2, gas", "static_energy_kJ_per_mol": {"rev-vdW-DF2": 137.0, "r²SCAN-D4": 133.3, "r²SCAN+rVV10": 144.9, "PBE0-D4": 134.6, "range": "11.6 kJ/mol, 8% of their mean size"}, "enthalpy_at_298_K_kJ_per_mol": {"rev-vdW-DF2": 131.3, "r²SCAN-D4": 127.6, "r²SCAN+rVV10": 139.2, "PBE0-D4": 128.9, "range": "11.6 kJ/mol, 9% of their mean size"}, "entropy_at_298_K_and_1_bar_J_per_mol_K": 245, "zero_point_change_kJ_per_mol": -4.7}], "vapour_pressure_over_the_crystal": {"°C": [25, 125, 175, 225], "log10_Pa": {"r²SCAN-D4": [-4.5, 1.0, 2.9, 4.3], "r²SCAN+rVV10": [-6.6, -0.5, 1.5, 3.1], "PBE0-D4": [-4.8, 0.9, 2.7, 4.2]}, "K_at_which_it_is_133_Pa_(1_Torr)": {"rev-vdW-DF2": 439, "r²SCAN-D4": 426, "r²SCAN+rVV10": 466, "PBE0-D4": 431, "range": "40 K, 9% of their mean size"}}, "parts_of_the_first_static_energy_kJ_per_mol": {"parting_the_rigid_molecules_in_rev-vdW-DF2": 145.1, "their_relaxing_in_the_gas_in_rev-vdW-DF2": -8.1, "the_D4_term_of_r²SCAN-D4": 79.7, "the_D4_term_of_PBE0-D4": 134.4}, "in_rev-vdW-DF2": {"mean_bonds_Å": {"measured": {"Sn–O": 2.173, "Sn–C": 2.135}, "relaxed_crystal": {"Sn–O": 2.215, "Sn–C": 2.167}, "gas": {"Sn–O": 2.213, "Sn–C": 2.163}}, "crystal": {"density_g_per_cm3": 1.7, "short_contacts_between_molecules_Å": {"O···H": 2.2, "C···H": 2.59, "H···H": 2.24, "Sn···C": 4.39}, "lowest_optical_modes_at_Γ_cm-1": "6 12 21 23 29 31 33 35 37 40 44 46", "space_group": "P2_1/c", "hall_symbol": "-P 2ybc", "cell_Å_and_degrees": [10.53, 14.096, 10.413, 90.0, 98.805, 90.0], "fractional_sites": "Sn 0.2764 0.9089 0.2753; O 0.1518 0.9445 0.0905; O 0.3850 0.8768 0.1171; O 0.1581 0.9983 0.3861; O 0.3258 0.0610 0.2470; C 0.2638 0.9387 0.6932; C 0.1993 0.3106 0.4623; C 0.1504 0.9621 0.7397; C 0.3788 0.9088 0.7663; C 0.1218 0.2406 0.5042; C 0.2848 0.3003 0.3730; C 0.1236 0.9613 0.8662; C 0.4094 0.8925 0.8994; C 0.1127 0.1445 0.4728; C 0.3166 0.2195 0.3081; C 0.2011 0.9363 0.9841; C 0.3341 0.9007 0.9996; C 0.1807 0.0893 0.3933; C 0.2760 0.1243 0.3149; C 0.4530 0.8878 0.4104; C 0.1413 0.7960 0.2929; H 0.2615 0.9453 0.5883; H 0.1916 0.3811 0.5038; H 0.0702 0.9850 0.6668; H 0.4585 0.8967 0.7122; H 0.0590 0.2640 0.5727; H 0.3354 0.3648 0.3509; H 0.0272 0.9847 0.8795; H 0.5082 0.8695 0.9336; H 0.0436 0.1034 0.5188; H 0.3870 0.2297 0.2420; H 0.5349 0.9099 0.3635; H 0.4614 0.8119 0.4355; H 0.4516 0.9293 0.4993; H 0.1573 0.7362 0.2297; H 0.0439 0.8242 0.2637; H 0.1543 0.7722 0.3948"}, "gas": {"Sn(C7H5O2)2(Me)2": {"search": "The learned potential OrbMol-v2 relaxed 16 shaken starts, with any groups turned, and no other isomer tried. DFT relaxed the shape that it has in the crystal's start, and the potential's lowest. They ended within 0.3 kJ/mol.", "ligand_atoms_at_bonding_distance": "Sn has 2 C and 4 O", "dipole_D": 3.71, "symmetry_within_0.3_Å": {"symmetry_number": 2, "is_chiral": true}, "lowest_modes_cm-1": "16 30 44 52 66 67 80 123 128 137 138 145", "structure_Å": "Sn 0.942 -1.041 -0.512; O 0.327 0.044 1.356; O -0.668 -2.184 0.410; O 1.878 0.846 -1.068; O -0.691 0.359 -1.158; C -3.232 -0.969 3.880; C -0.160 4.719 -2.036; C -2.317 0.086 3.886; C -3.255 -2.048 3.000; C 1.172 4.350 -1.868; C -1.278 3.888 -1.932; C -1.235 0.329 3.051; C -2.408 -2.347 1.935; C 1.721 3.107 -1.561; C -1.353 2.532 -1.644; C -0.722 -0.403 1.953; C -1.285 -1.666 1.425; C 1.112 1.858 -1.331; C -0.341 1.579 -1.375; C 0.705 -2.055 -2.408; C 2.700 -1.708 0.557; H -4.011 -0.945 4.646; H -0.352 5.768 -2.274; H -2.472 0.839 4.665; H -4.057 -2.774 3.163; H 1.904 5.154 -1.993; H -2.244 4.374 -2.102; H -0.654 1.234 3.254; H -2.628 -3.265 1.381; H 2.811 3.063 -1.480; H -2.354 2.091 -1.619; H -0.358 -2.048 -2.677; H 1.064 -3.090 -2.325; H 1.286 -1.524 -3.174; H 2.445 -2.600 1.146; H 3.028 -0.904 1.226; H 3.499 -1.954 -0.155"}}}, "run_times": ["r²SCAN single point on a molecule, to choose its spin, in VASP (37 atoms): 64 s on 16 vCPUs (AMD EPYC).", "rev-vdW-DF2 relaxation of a crystal and its cell in VASP (148 atoms): 1,689 s on 16 vCPUs (AMD EPYC).", "rev-vdW-DF2 force constants of a crystal by finite differences in VASP, 3 runs (148 atoms): 3,719 to 4,616 s each on 16 vCPUs (AMD EPYC).", "phonons and free energies from the force constants, in Phonopy (148 atoms): 6 s on 4 vCPUs (Intel Xeon).", "single points on a crystal, up to r²SCAN+rVV10, in VASP (148 atoms): 1,127 s on 16 vCPUs (AMD EPYC).", "single points on a crystal, up to PBE0, in VASP (148 atoms): 7,070 s on 32 vCPUs (AMD EPYC).", "rev-vdW-DF2 single point on a molecule in its crystal's shape, in VASP (37 atoms): 217 s on 16 vCPUs (AMD EPYC).", "a search of a molecule's shapes, with the learned potential OrbMol-v2 (37 atoms): 37 s on 8 vCPUs (Intel Xeon).", "rev-vdW-DF2 relaxation of a molecule in VASP, 2 runs (37 atoms): 974 to 1,093 s each on 16 vCPUs (AMD EPYC).", "rev-vdW-DF2 force constants of a molecule by finite differences in VASP, 3 runs (37 atoms): 2,272 to 2,799 s each on 16 vCPUs (AMD EPYC).", "single points on a molecule, up to r²SCAN+rVV10, in VASP (37 atoms): 503 s on 16 vCPUs (AMD EPYC).", "single points on a molecule, up to PBE0, in VASP (37 atoms): 795 s on 16 vCPUs (AMD EPYC)."]}